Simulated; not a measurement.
{"formula": "Rb3Sr(BO3)2", "space_group": "P-3m1", "property": "magnetic ground state among collinear orders", "method": {"name": "r²SCAN", "program": "dft", "known_error": "On oxides and halides that come out as metals without a U in our tests, it told rightly whether a magnet has a net moment or is an antiferromagnet in 25 of 44, and gave moments to 32 of 38 that have no magnetic order. Its competing phases and elements may have used any of our builds. Put on one zero, their energies agreed within 0.13 meV per atom in nine of ten, but about one magnetic run in fifty ended in another state."}, "notes": ["The moments are spins alone, and a site's is that within a sphere whose radius is about 0.4 of its atom's shortest bond.", "r²SCAN can give a metal moments that are too large, or that the real one lacks, and can choose the wrong order."], "caution": "Some of these results are doubtful; see the notes after them.", "values": {"magnetic_order": "ferromagnetic", "kind_of_order_is_decided_in_this_method": false, "net_moment_μB_per_formula_unit": 1.0, "magnetisation_T": 0.055, "site_moments_μB": {"O": 0.11}, "spin_polarisation_at_fermi_level_percent": -100, "whole_band_gap_of_the_insulating_spin_eV": 4.1, "list_of_orders": [{"order": "parallel spins", "energy_meV_per_magnetic_atom": 0}, {"order": "no moments", "energy_meV_per_magnetic_atom": 22}]}, "structure": {"cell": {"a": 5.861, "c": 7.133}, "sites": [["Rb", "1a", 0, 0, 0], ["Rb", "2d", "1/3", "2/3", 0.2679], ["Sr", "1b", 0, 0, 0.5], ["B", "2d", "1/3", "2/3", 0.7121], ["O", "6i", 0.1979, 0.8021, 0.7102]], "relaxed_in": "r²SCAN", "starting_structure": "a calculated one from the Alexandria database"}, "ground_state": {"method": "r²SCAN", "program": "dft", "energy_above_hull_meV_per_atom": 29}, "notes_on_the_results": {"notes": ["By their coarse meshes of k-points, the list's energies can be several meV off.", "The polarisation is averaged over about 0.1 eV, and is negative since it favours the minority spin.", "In a separate calculation of its elastic constants at 0 K, a strain lowered the structure's energy, so it came out mechanically unstable. These values are for it undistorted.", "The magnetic order is undecided, since a rougher run with opposed spins, which are slight within the atomic spheres, ended near or below parallel spins and wasn't followed up. The values are for the lowest of the other states.", "No state is clearly lower than this one, of those found from seven collinear starts. The list's distances and energies, per O, are from rougher runs with fewer k-points, on the structure relaxed from parallel spins. With the full k-points, and relaxed only where that promised a gain, the best other state lies 21 meV per O higher. One rougher run, whose opposed spins are slight within the atomic spheres, ended 0.1 meV per O above parallel spins, and isn't counted among the other states. So parallel spins may lead by less or not at all.", "The ground state's Fermi level lies about 0.2 eV above a gap of about 0.3 eV, with 1 electron between them for every 12 atoms, and about 0.3 eV below a gap of about 3.3 eV, with 1 hole between them for every 12 atoms. It is a half-metal, with its gap in the majority spin. The crystal's carriers and moments are those of holes in its anions' p bands. A functional without exact exchange spreads such holes too far, and so can a hybrid on the same symmetric structure. A real crystal would probably trap them, on single anions or in bonds between two, and not be a magnetic metal."]}}